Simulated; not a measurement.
{"formula": "Rb2AgNbO4", "space_group": "I-4", "property": "electric field gradients and quadrupole couplings", "method": {"name": "r²SCAN", "program": "dft", "known_error": "In our tests on 74 crystals, 83 quadrupole couplings of various elements lay typically 10% from the measured ones, and within 25% four times in five, though small ones can be far off."}, "notes": ["The gradients are for atoms at rest. Vzz is the tensor's principal value of largest size. A coupling is the size of eQVzz/h, for the isotope's tabulated quadrupole moment Q (Stone, IAEA, INDC(NDS)-0833, 2021). A site's number counts its element's sites in the structure's order.", "The remaining notes are on the crystal's structure and ground state.", "r²SCAN puts Cu's and Ag's filled d levels too high, so such a compound's gap is typically 0.8 to 1.5 eV too narrow, and can close."], "structure": {"cell": {"a": 6.417, "c": 7.562}, "sites": [["Rb", "2a", 0, 0, 0], ["Rb", "2c", 0, 0.5, 0.25], ["Ag", "2b", 0, 0, 0.5], ["Nb", "2d", 0, 0.5, 0.75], ["O", "8g", 0.1402, 0.3075, 0.6104]], "relaxed_in": "r²SCAN", "starting_structure": "a calculated one from the Alexandria database"}, "values": {"sites": {"Rb1": {"Vzz_1e21_V_per_m2": 8.61, "asymmetry": 0.0, "isotope": "87Rb", "quadrupole_coupling_size_MHz": 27.8, "highest_NQR_line_MHz": 13.9}, "Rb2": {"Vzz_1e21_V_per_m2": -3.33, "asymmetry": 0.0, "isotope": "87Rb", "quadrupole_coupling_size_MHz": 10.8, "highest_NQR_line_MHz": 5.38}, "Ag": {"Vzz_1e21_V_per_m2": 13.7, "asymmetry": 0.0}, "Nb": {"Vzz_1e21_V_per_m2": 0.63, "asymmetry": 0.0, "Vzz_axis": "along c", "isotope": "93Nb", "quadrupole_coupling_size_MHz": 4.85, "highest_NQR_line_MHz": 0.808}, "O": {"Vzz_1e21_V_per_m2": 2.27, "asymmetry": 0.5, "isotope": "17O", "quadrupole_coupling_size_MHz": 1.4, "highest_NQR_line_MHz": 0.403}}}, "ground_state": {"method": "r²SCAN", "program": "dft", "energy_above_hull_meV_per_atom": 56, "magnetic_order": "none"}, "notes_on_the_results": {"notes": ["By Löwdin's projections, Nb's d orbitals hold 3.28 electrons, and dxy + dx²−y² − (dxz + dyz)/2 − dz² is 0.00, with z along the axis of Vzz. These counts move charge from anions to cations, so they compare only between sites with like neighbours, and to about 0.03 electron. A positive imbalance makes Vzz more positive, but uneven p orbitals, which aren't counted, often outweigh it."]}, "run_times": {"this_property": ["r²SCAN single point with electric field gradients (8 atoms, 256 k-points): 6 s on 4 vCPUs (AMD EPYC).", "r²SCAN single point (8 atoms, 256 k-points): 6 s on 4 vCPUs (AMD EPYC).", "Together these used 48 vCPU-seconds."]}}